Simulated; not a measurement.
{"formula": "Ca2GaNbO6", "space_group": "C2/m", "property": "relaxed structure and formation energy", "method": {"name": "r²SCAN", "program": "dft", "known_error": "On oxides and halides in our tests, it missed measured formation enthalpies by 0.07 eV per atom and volumes by 1% on average. Its competing phases and elements may have used any of our builds. Put on one zero, their energies agreed within 0.13 meV per atom in nine of ten, but about one magnetic run in fifty ended in another state."}, "notes": ["A learned potential took the relaxation's first steps, and DFT finished it. No distortion of lower symmetry was looked for, except any that an order of spins or orbitals brings, so the crystal may be unstable against one.", "The hull is built from a list of measured and predicted phases of these elements, in the same method. Most of those were relaxed by a learned potential and then loosely by DFT, which in a few left the potential's cell as it was.", "In our tests the cohesive energies of 22 transition metals missed by 0.4 eV per atom on average, and a compound carries its elements' errors in proportion.", "A label such as O1 counts that element's sites, in the structure's order.", "The formation energy is relative to fcc Ca, α-Ga, bcc Nb and O₂ molecules.", "Our list of phases has no other structure of this formula, so none was compared.", "In a wide-gap oxide of Ti, V, Nb, Ta, Mo or W, the gap in r²SCAN is typically 0 to 15% below the measured edge of absorption, by our tests."], "structure": {"cell": {"a": 9.423, "b": 5.478, "c": 5.475, "beta": 125.27}, "sites": [["Ca", "4i", 0.2511, 0, 0.7659], ["Ga", "2a", 0, 0, 0], ["Nb", "2d", 0, 0.5, 0.5], ["O", "4i", 0.2507, 0, 0.3411], ["O", "8j", 0.0492, 0.2491, 0.7998]], "relaxed_in": "r²SCAN", "before_relaxation": {"source": "a calculated one from the Alexandria database", "space_group": "C2/m", "cell": {"a": 9.552, "b": 5.552, "c": 5.533, "beta": 125.11}, "sites": [["Ca", "4i", 0.2512, 0, 0.768], ["Ga", "2a", 0, 0, 0], ["Nb", "2d", 0, 0.5, 0.5], ["O", "4i", 0.2512, 0, 0.3463], ["O", "8j", 0.0518, 0.2486, 0.8029]]}}, "values": {"formation_energy_eV_per_atom": -2.955, "energy_above_hull_meV_per_atom": 18, "cohesive_energy_eV_per_atom": 6.0, "band_gap_eV": 4.01, "gap_is_direct": true, "least_direct_gap_eV": 4.01, "density_g_per_cm3": 4.88, "volume_Å3_per_atom": 11.54, "magnetic_order": "none", "dimensions_of_bonding": 3, "is_polar": false, "nearest_neighbours_Å": {"Ga–O": 1.97, "Nb–O": 1.98, "Ca–O": 2.32}, "neighbours": {"Ca": "11 O (5 at 2.32 to 2.43 and 6 at 2.80 to 3.06 Å) [1 more O at 3.15 Å]", "Ga": "6 O (4 at 1.97 and 2 at 1.99 Å) [GaO₆ octahedron]", "Nb": "6 O at 1.98 Å [NbO₆ octahedron]", "O1": "1 Nb at 1.98 Å, 1 Ga at 1.99 Å (Nb–O–Ga 151°) and 3 Ca (1 at 2.32 and 2 at 2.80 Å)", "O2": "1 Ga at 1.97 Å, 1 Nb at 1.98 Å (Ga–O–Nb 158°) and 4 Ca (2 at 2.43, 1 at 3.03 and 1 at 3.06 Å)"}, "shortest_distances_of_other_pairs_Å": {"Ca–Ga": 3.28, "Ca–Nb": 3.28, "Ca–Ca": 3.76, "Ga–Nb": 3.85}, "lowest_mixture_of_other_formulas": [{"formula": "Ca6Ga7Nb3O24", "space_group": "R-3c", "share_of_atoms": 0.571, "formation_energy_eV_per_atom": -2.771, "structure_is_from": "our own calculations"}, {"formula": "Ca4Nb2O9", "space_group": "P2_1/c", "share_of_atoms": 0.429, "formation_energy_eV_per_atom": -3.243, "structure_is_from": "the Materials Project"}], "energy_above_that_mixture_meV_per_atom": 18}, "notes_on_the_results": {"notes": ["Through its 11 O, Ca shares faces with 4 Ca, 3 Ga and 3 Nb, edges with 2 Ca, 1 Ga and 1 Nb, and corners with 10 Ca. Through its 6 O, Ga shares faces with 6 Ca, edges with 2 Ca, and corners with 6 Nb. Through its 6 O, Nb shares faces with 6 Ca, edges with 2 Ca, and corners with 6 Ga.", "No moments survive from a start with parallel spins.", "The band gap is direct, at the zone-boundary point k = (1, 0, 0). Here k is in the reciprocal axes of the conventional cell."]}, "run_times": {"relaxation_and_ground_state": ["The learned potential PET-MAD, first guess at the structure, which DFT may not use (10 atoms): 15 s on 4 vCPUs (AMD EPYC).", "r²SCAN single point, 2 runs (10 atoms): 9 s (72 k-points, spin-polarised) and 14 s (7×7×7 k-mesh) on 4 vCPUs (AMD EPYC).", "r²SCAN relaxation (10 atoms, 72 k-points, 5 steps): 12 s on 4 vCPUs (AMD EPYC).", "r²SCAN single point with band energies, 3 runs (10 atoms, 72 k-points): from 8 s (bands at 32 k-points) to 17 s (bands at 143 k-points) on 4 vCPUs (AMD EPYC), summing to 33 s.", "Together these used 5.5 vCPU-minutes."]}}